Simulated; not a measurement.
{"formula": "Rb4TlCl5", "space_group": "I4/m", "property": "orbital make-up of the electronic states", "method": {"name": "r²SCAN+rVV10, with Löwdin's projections of the states", "program": "our DFT code", "known_error": "In our tests on 61 crystals, our DFT code and VASP agreed within 0.05 eV on a centre and 1 point on a share nine times in ten, but another choice of orbitals often changes a share by 10 to 60% of itself, and typically moves a centre by 0.1 eV, or by 0.3 for an early metal's d and 0.7 for a metal's p."}, "notes": ["Our DFT code projects the states on free atoms' orbitals, made orthogonal by Löwdin's method, and our own script averages over energy, so counts and shares are approximate.", "A shell's centre is the mean energy of the middle 80% of its filled states, over all its element's atoms, and its marks are the means around their 10% and 90% points. Its count includes its share of the bonds, so a formally empty shell has one too.", "Energies are from the valence-band top, and states are counted down to −17 eV. A shell may have gaps between its marks, so its centre is a mean and needn't be a level. Weight in a distant band can pull a mark far out, and the centre too.", "The shares of the highest filled and the lowest empty state are means over any states that are degenerate with them. Those within 0.3 eV can differ, since a flatter band nearby can outweigh that state.", "The rest of the states lies in shells that aren't named, such as most elements' outer s, or in no orbital, as between the atoms. Most metals' empty p shells aren't projected on, so their neighbours' counts and shares take in part of that weight.", "These states are calculated without spin–orbit coupling, which would split Rb 4p and Tl 6p.", "The remaining notes are on the crystal's structure and ground state.", "Without spin–orbit coupling, the gap in r²SCAN+rVV10 of a halide of Tl or Pb is typically about 10% too narrow.", "With spin–orbit coupling a gap in r²SCAN+rVV10 is usually too narrow, so it needn't be nearer the real one than the gap without."], "structure": {"cell": {"a": 10.286, "c": 6.506}, "sites": [["Rb", "8h", 0.2011, 0.4002, 0], ["Tl", "2a", 0, 0, 0], ["Cl", "2b", 0, 0, 0.5], ["Cl", "8h", 0.0982, 0.703, 0]], "relaxed_in": "r²SCAN+rVV10", "starting_structure": "a calculated one from the Alexandria database"}, "values": {"filled_shells": {"Rb 4p": {"electrons_per_atom": 6.0, "centre_eV": -9.17, "lower_mark_eV": -9.3, "upper_mark_eV": -9.1}, "Tl 6s": {"electrons_per_atom": 1.9, "centre_eV": -3.14, "lower_mark_eV": -4.2, "upper_mark_eV": -0.2}, "Tl 6p": {"electrons_per_atom": 0.8, "centre_eV": null, "lower_mark_eV": null, "upper_mark_eV": -1.5}, "Cl 3p": {"electrons_per_atom": 5.7, "centre_eV": -1.43, "lower_mark_eV": -1.9, "upper_mark_eV": -1.1}}, "shares_within_0.3_eV_of_the_valence_band_top_percent": {"Cl 3p": 67, "Tl 6s": 30, "Tl 6p": 1, "the rest": 2}, "shares_within_0.3_eV_of_the_conduction_band_bottom_percent": {"Tl 6p": 78, "Cl 3p": 5, "the rest": 17}, "shares_of_the_highest_filled_state_percent": {"Cl 3p": 67, "Tl 6s": 32, "the rest": 1}, "shares_of_the_lowest_empty_state_percent": {"Tl 6p": 81, "Cl 3p": 4, "the rest": 15}}, "ground_state": {"method": "r²SCAN+rVV10", "program": "our DFT code", "energy_above_hull_meV_per_atom": 11, "magnetic_order": "none"}, "notes_on_the_results": {"notes": ["Part of Tl 6p lies far down, among the s bands, which pull its lower mark down to −13.7 eV, and can pull its centre too, which comes out at −3.84 eV, so neither is given as a value.", "The highest energy at which Rb 4p holds most of the states is −9.08 eV, and the next band begins 4.85 eV above that."]}, "run_times": {"this_property": ["Our DFT code, r²SCAN+rVV10 single point with density of states (10 atoms, 5×5×5 k-mesh, 10×10×10 k-mesh for the density of states): 26 s on 16 vCPUs (Intel Xeon)."]}}